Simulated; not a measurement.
{"formula": "InAl2P3", "space_group": "Cc", "property": "lattice thermal conductivity", "of": {"temperature_K": 300}, "method": {"name": "the phonons' Boltzmann equation with three-phonon, four-phonon and isotope scattering, and wave-like tunnelling between branches, on forces from r²SCAN", "program": "The DFT code, phono3py 4.13 and FourPhonon 1.3, with our own scripts for the force constants", "known_error": "In our test of r²SCAN near 300 K on 44 crystals that are bonded in three dimensions, it lay typically 13% above single crystals' measured values and 50% above polycrystals', and one in ten was off by a factor of 2."}, "notes": ["In and Al are ordered here on sites with like surroundings, over which a real sample may mix them at random. The conductivity is the ordered model's. Scattering by disorder is left out, so the disordered alloy's may be several times lower, above all where it mixes unlike masses.", "The conductivity is a mean over directions, for the perfect lattice as it is at 0 K, whether or not that survives to this temperature.", "The force constants were fitted to the forces in 142 randomly displaced supercells, with Born charges found by perturbation theory with r²SCAN.", "The strongest bonds set the cubic forces' share, which says little of a loosely held atom.", "The carriers' medians are weighted by the heat that each mode carries, and that of the free path needn't be the product of the other two. These medians follow whichever modes still carry the heat, so more scattering can raise them.", "Branches are counted from the lowest at each wavevector.", "The phonons' mesh has 810 wavevectors, and a listed mode's share of the heat is that of all its equivalent wavevectors together. The modes nearest Γ also stand for the longer waves that the mesh misses, so their shares, and those of the lowest frequencies, depend on the mesh.", "The grains' walls are taken to scatter every phonon. The values by axis within one grain have the bulk crystal's tunnelling.", "An element's sites are numbered in the order in which the structure lists them.", "Wavevectors q are in the reciprocal axes of the conventional cell. After ≡ comes the shortest equivalent one.", "The remaining notes are on the crystal's structure and ground state.", "The gap in r²SCAN is typically 20 to 30% too narrow, by our tests."], "structure": {"cell": {"a": 6.87, "b": 11.917, "c": 6.865, "beta": 109.34}, "sites": [["In", "4a", 0, 0.0863, 0], ["Al", "4a", 0.0002, 0.4172, 1], ["Al", "4a", 0.0007, 0.2535, 0.5006], ["P", "4a", 0.1067, 0.4179, 0.3672], ["P", "4a", 0.1331, 0.2609, 0.869], ["P", "4a", 0.137, 0.093, 0.3906]], "relaxed_in": "r²SCAN", "starting_structure": "a calculated one from the Alexandria database"}, "values": {"conductivity_W_per_m_K": 24, "conductivity_by_axis_W_per_m_K": {"a": 25, "b": 22, "c": 26}, "isotopically_pure_conductivity_W_per_m_K": 24, "conductivity_in_100_nm_grains_W_per_m_K": 7.2, "conductivity_by_axis_within_one_100_nm_grain_W_per_m_K": {"a": 7.2, "b": 5.8, "c": 8.4}, "frequency_below_which_heat_is_carried_in_100_nm_grains_cm-1": {"50%": 83, "90%": 214}, "percent_of_heat_by_the_lowest_three_branches_in_100_nm_grains": 47, "lattice_thermal_diffusivity_mm2_per_s": 15, "isochoric_heat_capacity_MJ_per_m3_K": 1.59, "heat_carriers": {"median_free_path_nm": 540, "median_speed_km_per_s": 3.3, "median_lifetime_ps": 140, "percent_of_heat_capacity_that_carries_half_the_heat": 0.42}, "frequency_below_which_heat_is_carried_cm-1": {"50%": 46, "90%": 150}, "percent_of_heat_by_frequency_cm-1": {"0 to 20": 10, "20 to 40": 32, "40 to 60": 27, "60 to 80": 13, "80 to 100": 3, "100 to 120": 1, "120 to 140": 3, "140 to 160": 2, "160 to 180": 2, "180 to 200": 2, "over 200": 4}, "percent_of_heat_by_branch": {"1": 35, "2": 26, "3": 20, "4": 1, "5": 1, "6": 1, "7 to 36": 15}, "modes_that_carry_the_most_heat": [{"branch": 3, "at": "q = (0, 1/5, 0)", "equivalent_wavevectors": 2, "frequency_cm-1": 37, "speed_km_per_s": 6.4, "lifetime_ps": 250, "percent_of_heat": 3.1}, {"branch": 1, "at": "q = (1/9, 1/5, 0)", "equivalent_wavevectors": 4, "frequency_cm-1": 27, "speed_km_per_s": 3.7, "lifetime_ps": 390, "percent_of_heat": 2.7}, {"branch": 1, "at": "q = (0, 1/5, 1/9)", "equivalent_wavevectors": 4, "frequency_cm-1": 27, "speed_km_per_s": 3.7, "lifetime_ps": 360, "percent_of_heat": 2.4}, {"branch": 1, "at": "q = (1/9, 0, 0)", "equivalent_wavevectors": 2, "frequency_cm-1": 19, "speed_km_per_s": 3.4, "lifetime_ps": 700, "percent_of_heat": 2.4}, {"branch": 2, "at": "q = (0, 0, 1/9)", "equivalent_wavevectors": 2, "frequency_cm-1": 19, "speed_km_per_s": 3.4, "lifetime_ps": 720, "percent_of_heat": 2.3}, {"branch": 3, "at": "q = (1/9, 1/5, 0)", "equivalent_wavevectors": 4, "frequency_cm-1": 51, "speed_km_per_s": 5.9, "lifetime_ps": 130, "percent_of_heat": 2.3}, {"branch": 3, "at": "q = (1/9, 0, 0)", "equivalent_wavevectors": 2, "frequency_cm-1": 40, "speed_km_per_s": 6.7, "lifetime_ps": 170, "percent_of_heat": 2.2}, {"branch": 3, "at": "q = (1/9, 0, −1/9)", "equivalent_wavevectors": 2, "frequency_cm-1": 39, "speed_km_per_s": 5.7, "lifetime_ps": 230, "percent_of_heat": 2.1}], "heat_capacity_weighted_anharmonic_linewidth_percent_of_frequency": 0.48, "cubic_forces_at_classical_thermal_displacements_percent_of_harmonic": 16, "four_phonon_percent_of_heat_carrying_phonons_scattering": 6, "tunnelling_percent_of_conductivity": 0}, "ground_state": {"method": "r²SCAN", "program": "dft", "energy_above_hull_meV_per_atom": 3, "magnetic_order": "none"}, "notes_on_the_results": {"notes": ["The conductivity would be 6% higher without four-phonon scattering, and 1% lower in the relaxation-time approximation.", "Our own correction for the longest sound waves, which phono3py's mesh samples poorly, gives 17% of the conductivity.", "By the fitted force constants, the lowest optical mode at Γ is 73 cm⁻¹, moving the atoms mostly along a, with 74% of its kinetic energy on In and 20% on P (12% on P1); and the lowest mode of the waves that double the cell, at the zone-boundary point q = (1, 0, 0) ≡ (0, 1, 0), is 62 cm⁻¹, with 76% of its kinetic energy on In and 20% on P (15% on P3).", "A separate calculation of its harmonic spectrum, by frozen waves, found no imaginary mode at its own wavevectors."]}, "run_times": {"this_property": ["Drawing of randomly displaced supercells: 1 s on 4 vCPUs (AMD EPYC).", "r²SCAN single point, 130 runs: from 5 s (48 atoms, 6 k-points) to 26 s (60 atoms, 2×2×2 k-mesh) on 16 vCPUs, summing to 21 min.", "r²SCAN single point, 16 runs (36 atoms): from 11 s (2×2×2 k-mesh) to 18 s (9 k-points) on 4 vCPUs (AMD EPYC), summing to 4.0 min.", "r²SCAN DFPT permittivity and Born charges with their ground state (12 atoms, 4×4×4 k-mesh, 6×6×6 k-mesh for the density and further k-points of its own for the field's response): 79 s on 16 vCPUs (AMD EPYC).", "phono3py and FourPhonon, phonon Boltzmann transport with three-phonon scattering and randomly sampled four-phonon processes, after a fit of force constants to given forces (12 atoms, 810 three-phonon q-points): 9.1 min on 16 vCPUs (AMD EPYC).", "Together these used 8.8 vCPU-hours."]}}